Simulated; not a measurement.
{"formula": "MgNb3Ru4", "space_group": "I4/mmm", "property": "optical response and colour of a metal", "method": {"name": "r²SCAN", "program": "dft", "known_error": "In our tests on 21 metals, its reflectance near 633 nm missed the measured one by 4 percentage points in the median, but by 19 to 28 in copper, TiN and AuAl₂, and in an earlier test by 38 in VN."}, "notes": ["The spectrum is that of independent particles, without local fields or spin–orbit coupling. The free electrons' damping isn't calculated, but taken as 0.1 eV. The transitions between bands are smeared by 0.1 eV, and their lifetimes, which would smooth peaks and dips, are left out.", "A reflectance is a flat surface's at normal incidence, and the colour is that of its mirror reflection in daylight. They and ε are means over polarisations. The film is free-standing and has that mean ε, and the sunlight is AM1.5G. The sphere is far smaller than the wavelength, and a value for a range is a mean over photon energy.", "The lowest plasmon is taken as the first energy at which ε₁ rises through zero with an ε₂ under 2, or under 5 if that zero is sharp. The strongest peak of energy loss can lie far higher. Over 8 eV ε₁ often grazes zero, so the plasmon can be many eV wide, and another zero could have counted. Its energy hasn't been tested against measurement."], "structure": {"cell": {"a": 4.431, "c": 12.551}, "sites": [["Mg", "2a", 0, 0, 0], ["Nb", "2b", 0, 0, 0.5], ["Nb", "4e", 0, 0, 0.2468], ["Ru", "8g", 0, 0.5, 0.1251]], "relaxed_in": "r²SCAN", "starting_structure": "a calculated one from the Alexandria database"}, "values": {"unscreened_plasma_energy_of_free_electrons_eV": 3.42, "least_unscreened_plasma_energy_over_polarisations_eV": 2.5, "polarisation_of_plasmon_and_onset": "across c", "lowest_plasmon_eV": 12.68, "interband_onset_eV": null, "reflectance_percent": {"450 nm": 59, "550 nm": 60, "633 nm": 58, "650 nm": 57}, "permittivity_at_633_nm": {"ε1": 20, "ε2": 35}, "interband_ε2": {"0.5 eV": 66, "0.75 eV": 41, "1 eV": 31, "1.25 eV": 29, "1.5 eV": 28, "2 eV": 36, "3 eV": 29, "5 eV": 13}, "colour_CIELAB": {"L*": 82, "a*": -1, "b*": 0, "C*": 1}, "sunlight_absorbed_by_an_opaque_piece_percent": 42, "daylight_through_a_10_nm_film_percent": 11, "width_of_hyperbolic_range_eV": 0.0, "absorption_of_a_small_sphere_in_water_um2_per_um3": {"400 to 700 nm": 7.1, "700 to 1350 nm": 3.2}, "mean_interband_ε2_from_800_to_2500_nm": 36}, "ground_state": {"method": "r²SCAN", "program": "dft", "energy_above_hull_meV_per_atom": 0, "magnetic_order": "none"}, "notes_on_the_results": {"notes": ["The free electrons' plasma energy is 3.42 eV (3.8 across c and 2.5 along c). The plasmon is given for light polarised across c, where the crystal conducts best. That polarisation's ε₁ first rises through zero at 0.67 eV, but with an ε₂ of 49 that is too damped to count as a plasmon. The lowest zero that is sharp, or has little loss, is the plasmon at 12.68 eV.", "Up to 8 eV, the mean ε₂ of the transitions between bands has a local peak of 38 at 2.1 eV. For light polarised across c, the ε₂ of the transitions between bands is already over 1 at 0.3 eV, the lowest energy that is looked at, so no onset is given. A clear window, in which it stays under 1 just above the plasmon, is looked for only where the plasmon lies under 5 eV.", "The absorption of a small sphere of it in water has no strong, clear peak between 0.5 and 5 eV, but rises to 36 μm² per μm³ by 5 eV. The sphere's plasmon needs ε₁ near −3.5 and a small ε₂.", "From 0.3 eV, the lowest energy that is looked at, to 0.51 eV, ε₁ is negative for one polarisation and positive for another, and that is the widest of several such stretches. But to count as hyperbolic it has to be larger in size than ε₂ in both, and no such range is 0.05 eV wide. Within that stretch it comes nearest at 0.32 eV, where ε is −68 + 97i across c and 57 + 85i along c."]}, "run_times": {"this_property": ["r²SCAN single point with independent-particle optics (8 atoms, 512 k-points, 73 empty bands): 14 min on 4 vCPUs (AMD EPYC)."]}}